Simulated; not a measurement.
{"formula": "MnNiAs6", "space_group": "C2/m", "property": "Bader charges", "method": {"name": "r²SCAN, with Bader's analysis of the density", "program": "our DFT code", "known_error": "In our tests on over 100 crystals, our DFT code's and VASP's mean charges of an element differed by 0.01 e in the median, and by about 0.3 e at most, in perchlorates, where our DFT code's match a calculation with all the electrons."}, "notes": ["Sites are numbered by element in the order of the structure's list, and are given only where an element's atoms differ by 0.05 e or more.", "A Bader charge is not an oxidation state: in a salt it's usually smaller, and in an alloy it also counts how the atoms share the space.", "Our own script averages the atoms' charges, and gives any maximum of the density on a bond between two like atoms of a non-metal or metalloid to those atoms.", "Electrons between the atoms, as in an electride, count as an atom's unless the density has a maximum there.", "The remaining notes are on the crystal's structure and ground state.", "r²SCAN can give a metal moments that are too large, or that the real one lacks, and can choose the wrong order."], "values": {"mean_charges_e": {"Mn": 0.75, "Ni": 0.12, "As": -0.15}, "charges_of_unlike_sites_e": {"As1": 0.0, "As2": -0.29, "As3": -0.15, "As4": -0.14}, "mean_basin_volumes_Å3": {"Mn": 11.3, "Ni": 12.1, "As": 20.9}}, "structure": {"cell": {"a": 11.842, "b": 8.405, "c": 8.417, "beta": 134.63}, "sites": [["Mn", "4e", 0.25, 0.25, 0], ["Ni", "4f", 0.25, 0.25, 0.5], ["As", "4i", 0.1557, 0, 0.5067], ["As", "4i", 0.1498, 0, 0.7968], ["As", "8j", -0.0025, 0.352, 0.6508], ["As", "8j", 0.1478, 0.1534, 0.151]], "relaxed_in": "r²SCAN", "starting_structure": "a calculated one from the Alexandria database"}, "ground_state": {"method": "r²SCAN", "program": "our DFT code", "energy_above_hull_meV_per_atom": 30, "magnetic_order": "antiferromagnetic"}, "run_times": {"this_property": ["Our DFT code, r²SCAN single point with Bader charges (16 atoms, 288 k-points, spin-polarised): 5.9 min on 16 vCPUs (Intel Xeon)."]}}